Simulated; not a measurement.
{"formula": "Cu2AlBS4", "space_group": "I-4", "property": "point defect", "of": {"defect": "Mg on Al's site"}, "method": {"name": "HSE06 supercell at one k-point, with the atoms held where r²SCAN left them after a search in PBEsol, and corrected for its size", "program": "VASP 6.6.1, with our DFT code for the band gap and the permittivities, and pydefect 0.10.1 for the correction", "known_error": "Only two deep acceptors' levels were checked, which were 0.06 and 0.13 eV deeper than measured."}, "notes": ["Charges from +1 to −1 were calculated, in a supercell of 48 atoms whose images lie 9.5 Å apart. There, at one mean-value k-point, away from Γ, VASP relaxed nine defect structures with PBEsol, and then, with r²SCAN, the best at each charge that the defect held. A relaxation stops, often at its first step in the second functional, once it is predicted to gain under 4 meV more in the first or 8 meV in the second, and that gain is counted. One that runs out of steps may have up to 50 meV left. The size correction (after Kumagai and Oba) uses a static permittivity of 8.5.", "Only the nearest neighbours are listed, so longer bonds may be left out.", "The remaining notes are on the crystal's structure and ground state.", "r²SCAN puts Cu's and Ag's filled d levels too high, so such a compound's gap is typically 0.6 to 1.1 eV too narrow, and can close."], "caution": "Some of these results are doubtful; see the notes after them.", "values": {"host_band_gap_eV": 3.0, "stable_charges": [0, -1], "transition_levels": [{"charges": "0/-1", "above_valence_band_eV": null, "below_conduction_band_eV": null}]}, "structure": {"cell": {"a": 5.122, "c": 9.85}, "sites": [["Cu", "2a", 0, 0, 0], ["Cu", "2c", 0, 0.5, 0.25], ["Al", "2b", 0, 0, 0.5], ["B", "2d", 0, 0.5, 0.75], ["S", "8g", 0.2192, 0.2794, 0.6362]], "relaxed_in": "r²SCAN", "starting_structure": "a calculated one, made by putting other elements into a structure from the Materials Project or the Crystallography Open Database and relaxing it with the learned potential PET-OMat"}, "ground_state": {"method": "r²SCAN", "program": "our DFT code", "energy_above_hull_meV_per_atom": 12, "magnetic_order": "none"}, "notes_on_the_results": {"notes": ["VASP then ran HSE06 on three of the defect's structures and on the perfect cell, with the atoms held. Those are the states that were stable in r²SCAN or might become so, and the hybrid hasn't tested any other charge. The valence-band top is the perfect cell's highest level, moved by r²SCAN's step from its k-point to the true top, and the gap of 3.0 eV is HSE06's by our DFT code.", "A carrier is widely spread in the hybrid. In so small a cell its exchange with itself and the size correction then make its level too deep, so that isn't settled. In our tests such acceptors came out 0.15 to 0.35 eV deeper than measured.", "As the Fermi level rises through the gap, the defect's charge goes from 0 to −1. (0/−1) isn't settled, and came out 0.42 eV above the valence-band top and 2.58 eV below the conduction-band bottom. No positive state was found to be stable in the gap (though the crossing (+1/0) lies only 0.01 eV inside the valence band).", "Counting from the valence-band top, the study from r²SCAN's energies, in the same gap, has (0/−1) at 0.15 eV.", "At a charge of −1, it has 4 S at 2.36 Å, where Al had 4 S at 2.26 Å. At a charge of 0, with one unpaired electron and 43% of the atoms' spin on three Cu and one S, it has 4 S at 2.37 Å, where Al had 4 S at 2.26 Å.", "At a charge of 0 a carrier has a wide orbital, which in so small a cell gains up to 0.17 eV too much by exchange with itself, so it may be bound that much less.", "HSE06 often makes so wide a gap too narrow, by a few tenths of an eV or, in the widest, by over 2 eV, so levels may lie further from one edge or both than is given, and one just inside the true gap may be missed."]}, "run_times": {"this_property": ["Our DFT code, r²SCAN single point (8 atoms, 75 k-points): 6 s on 4 vCPUs (AMD EPYC).", "Our DFT code, HSE06 single point with band energies (8 atoms, 75 k-points, bands at 4 k-points): 32 s on 16 vCPUs (AMD EPYC).", "Our DFT code, r²SCAN single point with band energies (8 atoms, 128 k-points, bands at 4 k-points): 6 s on 4 vCPUs (AMD EPYC).", "Our DFT code, r²SCAN DFPT Γ-point phonons, permittivity and Born charges with their ground state (8 atoms, 128 k-points, further k-points of its own for the field's response): 17 s on 16 vCPUs (AMD EPYC).", "pydefect, finite-size charge corrections, 11 runs: 2 to 3 s each on 4 vCPUs (AMD EPYC), summing to 26 s.", "Its runs, timed or not, include those on the perfect crystal, and the semilocal search for the defect's structures."]}}